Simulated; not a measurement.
{"formula": "Ta6MoIr", "space_group": "I4/mmm", "property": "Mössbauer parameters", "of": {"nucleus": "193Ir"}, "method": {"name": "r²SCAN", "program": "dft", "known_error": "These runs use's own PAW data, which differ from the ground state's."}, "notes": ["Spin–orbit coupling is left out, which can move the gradients at and beside Ta and Ir. In our tests it moved some heavy elements' by next to nothing, and Bi's in Bi₂Se₃ by over half."], "values": {"sites": {"Ir": {"isomer_shift_mm_per_s": 1.23, "quadrupole_splitting_mm_per_s": 0.39, "Vzz_1e21_V_per_m2": 2.56, "asymmetry": 0, "Vzz_axis": "along c"}}}, "structure": {"cell": {"a": 4.549, "c": 13.212}, "sites": [["Ta", "4e", 0, 0, 0.2485], ["Ta", "8g", 0, 0.5, 0.1213], ["Mo", "2a", 0, 0, 0], ["Ir", "2b", 0, 0, 0.5]], "relaxed_in": "r²SCAN", "starting_structure": "a calculated one from the Alexandria database"}, "ground_state": {"method": "r²SCAN", "program": "dft", "energy_above_hull_meV_per_atom": 17, "magnetic_order": "none"}, "notes_on_the_results": {"notes": ["The parameters are for atoms at rest. Velocities are for the γ ray of 73 keV. The splitting has the sign of eQVzz, for the ground level's tabulated quadrupole moment Q of +751 mb (Stone, IAEA, INDC(NDS)-0833, 2021).", "By Löwdin's projections in the DFT code, Ir's d orbitals hold 7.80 electrons, and dxy + dx²−y² − (dxz + dyz)/2 − dz² is +0.04, with z along the axis of Vzz. These counts move charge from anions to cations, so they compare only between sites with like neighbours, and to about 0.03 electron. A positive imbalance makes Vzz more positive, but uneven p orbitals, which aren't counted, often outweigh it.", "The isomer shift is against Ir metal, from the density at the nucleus by a straight line that is fitted to the measured shifts of 7 sites. So few sites make the known error itself unsure, and five of them are complex ions, which we calculated in salts of our own choice."]}, "run_times": {"this_property": ["r²SCAN single point with electric field gradients (8 atoms, 3,087 k-points): 96 s on 4 vCPUs (Intel Xeon).", "r²SCAN single point with electric field gradients on a coarser k-mesh as a check (8 atoms, 1,600 k-points): 42 s on 4 vCPUs (Intel Xeon).", "r²SCAN single point (8 atoms, 800 k-points): 18 s on 4 vCPUs (AMD EPYC).", "Together these used 10 vCPU-minutes."]}}